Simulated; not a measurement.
{"formula": "LaCu2CmO4", "space_group": "P-3m1", "property": "band gap", "method": {"name": "HSE06, without phonons or spin–orbit coupling, but for the values that name the coupling", "program": "dft", "known_error": "We have no test on such magnets, and in our tests on four magnetic dioxides of actinides HSE06 missed the measured gap by 0.3 eV on average."}, "notes": ["Whether the gap is direct is judged in the zone of the magnetic cell, which is 4 times as large as the crystal's primitive cell and folds its bands.", "That is with the moments along c, and is only an estimate, since a magnet's band edges may be other states in the two methods.", "The remaining notes are on the crystal's structure and ground state.", "Nearly all the compounds of Cm from which the hull is built are copies of like elements' compounds, so a missing competing phase is likelier than usual.", "r²SCAN binds monovalent Cu in oxides too weakly against divalent Cu and the metal, by about 0.1 eV for each Cu atom in our test against measurement. So it makes Cu₂O unstable against CuO and Cu, though the real one is stable.", "A non-collinear magnetic order, of which none was calculated, may be lower.", "r²SCAN can choose the wrong magnetic order, or give one to a crystal that really has none."], "caution": "The crystal's structure or ground state is in some doubt; see the notes after the results.", "structure": {"cell": {"a": 3.78, "c": 11.299}, "sites": [["La", "1a", 0, 0, 0], ["Cu", "2d", "1/3", "2/3", 0.2529], ["Cm", "1b", 0, 0, 0.5], ["O", "2d", "1/3", "2/3", 0.0938], ["O", "2d", "1/3", "2/3", 0.4119]], "relaxed_in": "r²SCAN", "starting_structure": "a guess, made by putting other elements into another crystal's structure, with its cell estimated from like compounds, by learned potentials and a fit to DFT's volumes"}, "values": {"band_gap_eV": 3.8, "gap_type": "indirect", "least_direct_gap_eV": 3.85, "band_gap_with_spin_orbit_eV": 3.64}, "ground_state": {"method": "r²SCAN", "program": "dft", "energy_above_hull_meV_per_atom": 39, "band_gap_eV": 2.6, "band_gap_with_spin_orbit_eV": 2.44, "magnetic_order": "antiferromagnetic"}, "notes_on_the_results": {"notes": ["The gap with spin–orbit coupling is HSE06's, less the 0.16 eV that the coupling takes from the gap in r²SCAN on this structure.", "The remaining notes are on the crystal's structure and ground state.", "The ground state's band edges weren't searched for again with spin–orbit coupling, so its gap with that may be too wide."]}, "run_times": {"this_property": ["HSE06 single point with band energies (32 atoms, 12 k-points, bands at 5 k-points, spin-polarised): 17 min on 32 vCPUs (Intel Xeon)."]}}